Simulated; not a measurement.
{"formula": "CuCrO2", "space_group": "R-3m", "property": "the elastic constants, and the bulk, shear and Young's moduli", "method": {"name": "small strains, starting from the crystal as relaxed in AM05", "program": "VASP 6.6.1", "run_in": "AM05", "as_run": ["VASP strained the relaxed crystal, in AM05."], "by_quantity": ["bulk modulus: AM05, Hill's mean"], "in_general": "The cell is strained slightly along each independent direction, its atoms are relaxed, and the elastic constants are read from the stresses, in the ground state's own method and magnetic order. The moduli are Hill's means for a dense polycrystal at 0 K. They say how a perfect crystal gives at first, and nothing of when it yields or breaks. Our DFT code, VASP or ABINIT gives the forces and stresses, and our own scripts fit the constants to them. Outside our DFT code they also relax the atoms, and they correct VASP's stress for its cutoff."}, "notes": ["VASP strained the relaxed crystal, in AM05."], "caution": "Some of these results are doubtful; see the notes after them.", "structure": {"cell": {"a": 2.898, "c": 17.284}, "sites": [["Cu", "3a", 0, 0, 0], ["Cr", "3b", 0, 0, 0.5], ["O", "6c", 0, 0, 0.1064]], "relaxed_in": "AM05", "starting_structure": "a measured one from the Crystallography Open Database"}, "values": {"bulk_modulus_in_GPa": 153, "shear_modulus_in_GPa": 49, "Young's_modulus_in_GPa": 134}, "notes_on_the_results": {"notes": ["Elastic constants in GPa (atoms relaxed under strains of about 1%, x along a and y in the plane of a and b, averaged over magnetic domains): C₁₁ = 179, C₁₂ = 74.9, C₁₃ = 157, C₃₃ = 498, C₄₄ = 33.6, C₁₄ = −6.0.", "A polycrystal, by Hill's mean: bulk modulus 153 GPa, shear modulus 49.5 GPa, Young's modulus 134 GPa, Poisson's ratio 0.35. The crystal is so anisotropic that the mean is only a rough guide, since Reuss's and Voigt's bounds put the bulk modulus between 124 and 181 GPa."]}, "run_times": {"this_calculation": ["The learned potential PET-OMat, finite-difference Hessian to precondition DFT's relaxation, 9 runs (16 atoms): 8 to 12 s each on 4 vCPUs (Intel Xeon), summing to 84 s.", "VASP, AM05 relaxation in a fixed cell for the elastic constants, 9 runs (16 atoms, 120 k-points, spin-polarised): from 4.2 min (2 steps) to 16 min (5 steps) on 32 vCPUs, summing to 78 min.", "Together these used 42 vCPU-hours."]}}